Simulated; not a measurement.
{"formula": "Sr3Au2Al4", "space_group": "C2/m", "property": "Mössbauer parameters", "of": {"nucleus": "197Au"}, "method": {"name": "r²SCAN", "program": "dft", "known_error": "Those of linear gold(I) were 11 to 38% too small, and those of square-planar gold(III) up to 1.9 mm/s off, most of all where the measured one is near zero."}, "notes": ["Spin–orbit coupling is left out, which can move the gradients at and beside Au. In our tests it moved some heavy elements' by next to nothing, and Bi's in Bi₂Se₃ by over half.", "The line was fitted to shifts from −1.47 to +2.45 mm/s, so one outside that range may be further off."], "structure": {"cell": {"a": 11.911, "b": 4.495, "c": 9.087, "beta": 103.32}, "sites": [["Sr", "2a", 0, 0, 0], ["Sr", "4i", 0.3269, 0, 0.3413], ["Au", "4i", 0.3923, 0, 0.7251], ["Al", "4i", 0.0445, 0, 0.3765], ["Al", "4i", 0.2724, 0, 0.9348]], "relaxed_in": "r²SCAN", "starting_structure": "a calculated one from the Alexandria database"}, "values": {"sites": {"Au": {"isomer_shift_mm_per_s": null, "quadrupole_splitting_mm_per_s": 4.11, "Vzz_1e21_V_per_m2": 38.0, "asymmetry": 0.35, "Vzz_axis": "at 89° to its shortest bond (to Al)"}}}, "ground_state": {"method": "r²SCAN", "program": "dft", "energy_above_hull_meV_per_atom": 55, "magnetic_order": "none"}, "notes_on_the_results": {"notes": ["The parameters are for atoms at rest. Velocities are for the γ ray of 77.3 keV. The splitting has the sign of eQVzz, for the ground level's tabulated quadrupole moment Q of +547 mb (Stone, IAEA, INDC(NDS)-0833, 2021).", "At Au the isomer shift comes out as +5.45 mm/s.", "By Löwdin's projections in the DFT code, Au's d orbitals hold 9.62 electrons, and dxy + dx²−y² − (dxz + dyz)/2 − dz² is −0.07, with z along the axis of Vzz. These counts move charge from anions to cations, so they compare only between sites with like neighbours, and to about 0.03 electron. A positive imbalance makes Vzz more positive, but uneven p orbitals, which aren't counted, often outweigh it.", "The isomer shift is against a source in Pt, from the density at the nucleus by a straight line that is fitted to the measured shifts of 12 sites. It misses those by nearly a fifth of their range, so the shift isn't given as a value."]}, "run_times": {"this_property": ["r²SCAN single point with electric field gradients (9 atoms, 1,728 k-points): 2.4 min on 4 vCPUs (Intel Xeon).", "r²SCAN single point with electric field gradients on a coarser k-mesh as a check (9 atoms, 810 k-points): 40 s on 4 vCPUs (Intel Xeon).", "r²SCAN single point (9 atoms, 400 k-points): 14 s on 16 vCPUs (Intel Xeon).", "Together these used 16 vCPU-minutes."]}}